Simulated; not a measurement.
{"formula": "Na2TiGeO5", "space_group": "P4/nmm", "property": "refractive index and optical absorption", "method": {"name": "r²SCAN by independent particles, moved to HSE06's gap, without excitons, local fields, phonons or spin–orbit coupling", "program": "dft", "known_error": "In our tests on 54 crystals with direct gaps over 1.2 eV, it missed the refractive index measured below the gap by 3% on average, while Abbe numbers were about a quarter too high, and absorption near the edge was often only half the measured."}, "notes": ["The onsets share the error of HSE06's gap. In our tests on 35 oxides of early transition metals to which it gave over 4 eV, HSE06's gap was always wider than the measured one, mostly an edge of absorption, by 1.0 eV on average.", "The remaining notes are on the crystal's structure and ground state.", "In a wide-gap oxide of Ti, V, Nb, Ta, Mo or W, the gap in r²SCAN is typically 0 to 15% below the measured edge of absorption, by our tests."], "structure": {"origin_choice": 2, "cell": {"a": 6.643, "c": 5.139}, "sites": [["Na", "4d", 0, 0, 0], ["Ti", "2c", 0.25, 0.25, 0.4272], ["Ge", "2b", 0.75, 0.25, 0.5], ["O", "2c", 0.25, 0.25, 0.7591], ["O", "8i", 0.25, 0.534, 0.3047]], "relaxed_in": "r²SCAN", "starting_structure": "a measured one from the Crystallography Open Database"}, "values": {"refractive_index_at_long_wavelengths": 1.75, "electronic_permittivity": 3.08, "refractive_index_at_589_nm": 1.78, "refractive_index_at_589_nm_by_polarisation": {"across c": 1.77, "along c": 1.81}, "birefringence_at_long_wavelengths": 0.047, "birefringence_at_589_nm": 0.047, "abbe_number": 40, "onset_of_direct_absorption_at_1_per_μm_eV": 5.72, "onset_above_band_gap_eV": 0.39, "onset_of_direct_absorption_at_10_per_μm_eV": 6.17, "direct_absorption_at_589_nm_per_μm": 0, "efficiency_of_an_ideal_solar_cell_0.5_μm_thick_by_direct_absorption_percent": 0.0}, "ground_state": {"method": "r²SCAN", "program": "dft", "energy_above_hull_meV_per_atom": 0, "magnetic_order": "none"}, "notes_on_the_results": {"notes": ["Every transition is moved up by 1.51 eV, which makes the least direct gap 5.51 eV, as in HSE06. The band gap in HSE06 is 5.33 eV, and without phonons nothing is absorbed between the two.", "The transition across r²SCAN's least direct gap, at Z, is forbidden or nearly so: its Kane energy 2|p|²/m is under 0.01 eV. The first transition at that point whose mean Kane energy is 1 eV or more lies 2.30 eV higher.", "Some polarisation reaches 1 per μm at 5.71 eV, and at 6.35 eV all of them do, a spread of 0.64 eV. By axis, it is first reached at 5.71 eV across c and 6.35 eV along c. In between, the strongest absorption falls back to 0.70 per μm, at 6.05 eV.", "Up to 13 eV, the mean ε₂, smoothed, has peaks of 2.5 at 6.7 eV, 6.3 at 8.2 eV and 5.5 at 8.9 eV."]}, "run_times": {"this_property": ["HSE06 single point with band energies (18 atoms, 36 k-points, bands at 4 k-points): 20 s on 16 vCPUs (AMD EPYC).", "r²SCAN single point with independent-particle optics, 2 runs (18 atoms, 72 k-points): 17 s (1 k-point for the optics, 41 empty bands) and 3.1 min (61 empty bands) on 4 vCPUs (AMD EPYC).", "Together these used 19 vCPU-minutes."]}}